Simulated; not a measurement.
{"material": "amorphous Sn₃₂Zn₂₉Ga₂₅In₁₄ oxide", "family": "amorphous oxide semiconductors", "design": {"base": "Sn", "second": "Zn", "second_percent": 29, "third": "Ga", "third_percent": 25, "fourth": "In", "fourth_percent": 14}, "nominal_atomic_percent": {"Ga": 9.94, "In": 5.57, "O": 60.24, "Sn": 12.72, "Zn": 11.53}, "method": "One cell of this glass, which learned potentials quenched from the melt and DFT then relaxed. One cell's values scatter about the glass's. Springs kept the hot anions from pairing. So fast a quench leaves more disorder than a real glass has, and the composition may really crystallise or unmix. VASP then calculated the cells in r²SCAN+rVV10 at one k-point, without spin. A cell counts as relaxed if no force is over 0.15 eV/Å. A learned potential proposes how the ions follow a strain or a field, and directions in which it slides are pinned. That can leave one cell's modulus a fifth too high. The moduli are Voigt's averages, an upper bound. Neighbours are counted within 1.32 times the cation's usual distance to its three nearest anions, and their means are over the cations. The mean bond length averages each kind of bond's median. The formation energy is from the elements' crystals and molecules, whose runs had their own cutoff and k-meshes, with no correction. The electrons' responses are plain r²SCAN's. The spectrum is of independent electrons on a finer mesh, with the empty bands raised by HSE06's shift. Tauc's line is fitted where α is 30,000 to 200,000 per cm, and no gap is given where it ends well below the cells' lowest transitions. The index is at 633 nm, from ε∞ in a finite field, with that spectrum's dispersion.", "check_against_measurements": {"summary": "Against measurements on dense films and bulk glasses of oxides and oxynitrides, this method's mean error, and its root-mean-square error in a change, were: density 1% low and 5% (45 cases); Young's modulus 18% low and 21% (29 cases); index 1% high and 3% (34 cases); dielectric constant κ 3% low and 37% (76 cases); Tauc gap 13% low and 23% (31 cases, and 1 with no value). Over amorphous materials of all sorts, they were 1% high and 2% for 50 bond lengths, and 1% high and 13% for 53 coordination numbers. No formation energy or thermal conductivity was compared.", "properties": {"density": {"bar": "met", "least_change_taken_as_resolved": "12%"}, "Young's modulus": {"bar": "missed, with an error in a change of 21% (23% among films), against a bar of 11% and 64% for predicting no change", "least_change_taken_as_resolved": "26%"}, "refractive index": {"bar": "missed, with an error in a change of 4.1% among films, against a bar of 3.5% and 19% for predicting no change", "least_change_taken_as_resolved": "7%"}, "dielectric constant κ": {"bar": "missed, with an error in a change of 37% (45% among films), against a bar of 15% and 90% for predicting no change", "least_change_taken_as_resolved": "57%"}, "mean bond length": {"bar": "missed, with an error in a change of 2.7% among films, against a bar of 2% and 22% for predicting no change", "least_change_taken_as_resolved": "4%"}, "mean coordination number": {"bar": "missed, with an error in a change of 13% (15% among films), against a bar of 10% and 69% for predicting no change", "least_change_taken_as_resolved": "17%"}}}, "atoms_in_the_cell": {"Ga": 10, "In": 6, "O": 62, "Sn": 13, "Zn": 12}, "density_g_per_cm3": 5.922, "youngs_modulus_gpa": 108.985, "mean_coordination": 4.902, "mean_bond_length_angstrom": 2.011, "formation_energy_ev_per_atom": -1.766, "bulk_modulus_gpa": 105.583, "shear_modulus_gpa": 41.035, "failures": [], "structure_from_the_learned_potential": {"cubic_cell_side_angstrom": 10.985, "positions_angstrom": {"Ga": [[5.52, 10.694, 10.401], [7.224, 10.138, 3.399], [4.963, 2.627, 6.194], [9.631, 10.456, 5.53], [10.603, 4.356, 8.118], [8.281, 10.452, 8.798], [9.319, 4.971, 5.271], [7.097, 5.027, 7.135], [2.814, 4.886, 0.651], [5.854, 8.076, 8.653]], "In": [[7.764, 8.261, 6.26], [7.094, 2.575, 9.819], [0.688, 4.781, 2.895], [1.3, 7.845, 1.187], [2.576, 4.43, 6.309], [2.156, 1.245, 7.562]], "O": [[3.602, 9.195, 4.218], [3.375, 7.936, 1.9], [7.726, 5.986, 5.395], [8.319, 9.874, 1.923], [1.586, 10.051, 0.351], [5.593, 10.665, 2.788], [10.018, 3.311, 9.559], [3.913, 8.201, 8.491], [9.758, 8.628, 5.559], [4.105, 3.783, 5.033], [5.647, 8.611, 6.731], [1.194, 5.735, 1.001], [6.703, 9.563, 9.439], [9.301, 3.342, 4.304], [2.763, 6.593, 5.791], [2.452, 3.076, 0.906], [9.633, 0.148, 10.005], [8.422, 6.538, 10.932], [1.035, 2.749, 6.419], [1.504, 7.959, 9.969], [9.468, 8.858, 8.825], [1.113, 2.81, 3.514], [10.421, 5.845, 9.381], [3.638, 2.836, 7.463], [10.445, 1.412, 1.212], [1.655, 1.93, 9.48], [8.963, 6.991, 2.977], [8.141, 0.199, 4.587], [6.995, 4.458, 8.94], [2.69, 5.307, 3.264], [6.802, 0.859, 0.052], [5.119, 5.464, 7.345], [2.402, 0.193, 2.805], [4.625, 2.661, 2.731], [4.03, 0.279, 9.261], [4.2, 0.731, 0.829], [7.401, 6.99, 7.884], [3.078, 5.211, 9.821], [9.628, 1.325, 6.338], [4.455, 9.283, 0.121], [2.898, 10.952, 6.181], [1.19, 5.128, 7.641], [1.344, 10.283, 8.583], [4.982, 3.106, 10.083], [7.008, 8.574, 4.349], [8.169, 10.244, 6.935], [6.591, 7.635, 1.799], [6.758, 3.221, 6.338], [5.002, 6.433, 3.985], [6.831, 4.703, 3.054], [1.143, 7.951, 3.311], [9.918, 4.46, 1.804], [5.623, 6.786, 10.001], [5.612, 0.89, 5.925], [0.156, 0.104, 4.549], [9.141, 4.578, 7.04], [7.524, 1.205, 8.374], [4.504, 5.297, 1.261], [10.879, 5.636, 4.644], [7.677, 1.636, 2.422], [10.364, 8.551, 0.652], [7.942, 3.622, 0.441]], "Sn": [[2.926, 9.491, 9.6], [10.874, 2.095, 4.928], [3.019, 7.251, 3.904], [3.89, 9.948, 2.109], [3.38, 1.968, 10.455], [8.298, 3.447, 2.47], [8.536, 7.995, 1.296], [6.977, 6.72, 3.576], [4.68, 4.562, 3.203], [7.562, 1.267, 6.337], [10.965, 9.556, 9.923], [9.474, 4.818, 10.865], [5.03, 5.014, 9.324]], "Zn": [[4.272, 7.186, 6.735], [0.828, 0.321, 1.734], [1.562, 6.276, 9.103], [10.481, 7.536, 4.2], [8.898, 7.07, 9.08], [5.83, 1.457, 1.867], [2.786, 2.174, 2.71], [4.643, 10.136, 6.003], [10.886, 1.773, 10.339], [1.991, 10.371, 4.621], [8.681, 0.568, 0.995], [5.004, 7.2, 0.791]]}}, "structure_relaxed_by_dft": {"cubic_cell_side_angstrom": 10.969, "positions_angstrom": {"Ga": [[5.51, 10.687, 10.364], [7.219, 10.16, 3.39], [4.958, 2.609, 6.186], [9.633, 10.429, 5.538], [10.583, 4.339, 8.124], [8.273, 10.435, 8.787], [9.315, 4.953, 5.257], [7.099, 5.021, 7.121], [2.815, 4.889, 0.658], [5.854, 8.057, 8.632]], "In": [[7.759, 8.242, 6.249], [7.092, 2.576, 9.803], [0.69, 4.757, 2.872], [1.286, 7.841, 1.195], [2.565, 4.418, 6.294], [2.159, 1.235, 7.557]], "O": [[3.619, 9.171, 4.227], [3.363, 7.925, 1.893], [7.728, 5.986, 5.382], [8.296, 9.869, 1.9], [1.575, 10.064, 0.354], [5.574, 10.662, 2.779], [9.95, 3.291, 9.559], [3.906, 8.207, 8.474], [9.761, 8.596, 5.569], [4.097, 3.766, 5.018], [5.644, 8.583, 6.713], [1.186, 5.738, 0.992], [6.708, 9.537, 9.438], [9.287, 3.315, 4.297], [2.747, 6.568, 5.773], [2.431, 3.077, 0.911], [9.618, 0.156, 10.008], [8.391, 6.542, 10.909], [1.051, 2.736, 6.398], [1.502, 7.954, 9.961], [9.466, 8.849, 8.803], [1.112, 2.793, 3.503], [10.404, 5.828, 9.386], [3.633, 2.833, 7.465], [10.414, 1.442, 1.244], [1.63, 1.944, 9.463], [8.953, 6.979, 2.963], [8.163, 0.221, 4.579], [7.001, 4.458, 8.936], [2.691, 5.294, 3.239], [6.79, 0.864, 0.054], [5.11, 5.455, 7.327], [2.397, 0.184, 2.809], [4.629, 2.66, 2.707], [4.014, 0.287, 9.231], [4.165, 0.733, 0.82], [7.401, 6.968, 7.869], [3.077, 5.196, 9.803], [9.641, 1.313, 6.356], [4.447, 9.271, 0.116], [2.909, 10.947, 6.166], [1.194, 5.106, 7.646], [1.337, 10.275, 8.559], [4.976, 3.09, 10.063], [7.01, 8.58, 4.34], [8.151, 10.222, 6.921], [6.572, 7.632, 1.799], [6.758, 3.217, 6.321], [4.996, 6.427, 3.983], [6.824, 4.696, 3.073], [1.148, 7.944, 3.315], [9.894, 4.449, 1.8], [5.603, 6.771, 9.982], [5.619, 0.874, 5.908], [0.159, 0.089, 4.519], [9.127, 4.557, 7.028], [7.507, 1.202, 8.362], [4.52, 5.282, 1.258], [10.886, 5.609, 4.633], [7.661, 1.615, 2.431], [10.341, 8.542, 0.649], [7.882, 3.636, 0.46]], "Sn": [[2.916, 9.481, 9.587], [10.864, 2.079, 4.92], [3.022, 7.235, 3.897], [3.879, 9.94, 2.096], [3.358, 1.981, 10.436], [8.275, 3.429, 2.475], [8.513, 7.992, 1.29], [6.964, 6.722, 3.574], [4.682, 4.553, 3.202], [7.567, 1.266, 6.329], [10.95, 9.551, 9.911], [9.419, 4.814, 10.854], [5.026, 4.999, 9.303]], "Zn": [[4.236, 7.187, 6.735], [0.804, 0.334, 1.772], [1.551, 6.263, 9.105], [10.473, 7.513, 4.202], [8.895, 7.06, 9.058], [5.819, 1.463, 1.833], [2.793, 2.162, 2.717], [4.645, 10.101, 5.935], [10.87, 1.786, 10.353], [1.991, 10.342, 4.624], [8.669, 0.572, 0.98], [4.991, 7.194, 0.785]]}}, "run_times": ["melt and quench on the learned potential PET-MAD-S 1.6 (with VASP's single points, to correct its pressure), 6 runs (101 to 103 atoms): 3,148 to 9,139 s each on 16 vCPUs (AMD EPYC).", "r²SCAN+rVV10 relaxation in VASP, 6 runs (101 to 103 atoms): 1,491 to 19,013 s each on 16 vCPUs (AMD EPYC, Intel Xeon).", "r²SCAN response to a field in VASP, 4 runs (101 to 103 atoms): 2,898 to 5,311 s each on 16 vCPUs (AMD EPYC).", "r²SCAN+rVV10 force constants in VASP, 4 runs (101 to 103 atoms): 1,200 to 2,693 s each on 16 vCPUs (AMD EPYC, Intel Xeon).", "r²SCAN+rVV10 elastic constants in VASP, 5 runs (101 to 103 atoms): 2,034 to 4,518 s each on 16 vCPUs (AMD EPYC).", "HSE06 levels in VASP, 4 runs (101 to 103 atoms): 351 to 538 s each on 16 vCPUs (AMD EPYC, Intel Xeon).", "r²SCAN optical spectrum in VASP, 4 runs (101 to 103 atoms): 1,643 to 3,166 s each on 16 vCPUs (AMD EPYC, Intel Xeon)."]}